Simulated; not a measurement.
{"formula": "SrCa3Si2", "space_group": "Pmc2_1", "property": "elastic stiffness", "method": {"name": "r²SCAN, from the stresses under strains of about 1% with the atoms relaxed, at 0 K", "program": "dft", "known_error": "In our tests of r²SCAN on semiconductors and insulators without moments, the bulk modulus was typically 6% from the measured one (167 crystals), and the shear modulus 4%, mostly too high (57)."}, "notes": ["The constants are the independent ones, in Voigt's notation, with x along a and y in the plane of a and b.", "The first three moduli are a polycrystal's, as Hill's means of Reuss's and Voigt's bounds, and they give the sound speeds and the Debye temperature. The hydrostatic bulk modulus is a single crystal's, in the limit of zero pressure. The minimum conductivity is Cahill's estimate of what vibrations alone would carry in the same solid fully disordered, at high temperature, and isn't the crystal's.", "An elastically stable crystal can still have unstable vibrations."], "values": {"bulk_modulus_GPa": 38.3, "shear_modulus_GPa": 24.0, "young_modulus_GPa": 59.5, "poisson_ratio": 0.24, "elastically_stable": true, "elastic_constants_GPa": {"C11": 73.7, "C12": 31.3, "C13": 20.2, "C22": 67.9, "C23": 21.1, "C33": 61.0, "C44": 22.6, "C55": 32.4, "C66": 23.5}, "density_g_per_cm3": 2.52, "hydrostatic_bulk_modulus_GPa": 38.0, "bulk_modulus_bounds_GPa": [38.0, 38.6], "shear_modulus_bounds_GPa": [23.6, 24.4], "universal_anisotropy_index": 0.18, "bulk_over_shear_modulus": 1.6, "young_moduli_along_x_y_z_GPa": [57.3, 51.8, 52.6], "linear_compressibilities_along_x_y_z_per_TPa": [7.1, 7.95, 11.3], "longitudinal_sound_speed_km_per_s": 5.28, "transverse_sound_speed_km_per_s": 3.08, "mean_sound_speed_km_per_s": 3.42, "debye_temperature_K": 331, "minimum_lattice_thermal_conductivity_W_per_m_K": 0.68}, "structure": {"cell": {"a": 4.876, "b": 9.045, "c": 7.881}, "sites": [["Sr", "2a", 0, 0.0704, 0], ["Ca", "2a", 0, 0.3294, 0.3695], ["Ca", "2b", 0.5, 0.1801, 0.6691], ["Ca", "2b", 0.5, 0.4265, 0.043], ["Si", "2a", 0, 0.357, 0.7565], ["Si", "2b", 0.5, 0.1485, 0.28]], "relaxed_in": "r²SCAN", "starting_structure": "a calculated one from the Alexandria database"}, "ground_state": {"method": "r²SCAN", "program": "dft", "energy_above_hull_meV_per_atom": 6, "magnetic_order": "none"}, "notes_on_the_results": {"notes": ["The remaining notes are on the crystal's structure and ground state.", "At its size, the gap in r²SCAN is typically 20 to 40% too narrow, by our tests, and can be under half the real one."]}, "run_times": {"this_property": ["r²SCAN relaxation in a fixed cell for the elastic constants, 7 runs (12 atoms, 168 k-points): from 15 s (2 steps) to 55 s (3 steps) on 16 vCPUs (AMD EPYC), summing to 3.7 min.", "r²SCAN single point for the elastic constants (12 atoms, 168 k-points): 31 s on 4 vCPUs (AMD EPYC).", "Together these used 62 vCPU-minutes."]}}